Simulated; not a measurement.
{"formula": "Cs2Zn3GeAs4", "space_group": "C222", "property": "plasma frequency and Fermi velocity", "method": {"name": "r²SCAN+rVV10", "program": "The DFT code and BoltzTraP2 26.3.1", "known_error": "In our tests on 28 metals, its plasma frequencies missed the measured ones by 13% in the median and were mostly too high, most of all in the magnets Fe and FeSn, at 1.7 and 2.6 times the measured."}, "notes": ["BoltzTraP2 interpolated the bands from 6786 irreducible k-points. The sums over the Fermi surface are at 300 K, without spin–orbit coupling. The plasma frequency is Drude's, unscreened. All electrons are taken to have one mean free path λ, which isn't calculated. Correlations that make electrons heavier are left out."], "caution": "Some of these results are doubtful; see the notes after them.", "values": {"plasma_frequency_eV": 0.74, "rms_fermi_velocity_1e5_m_per_s": 2.54, "resistivity_times_mean_free_path_1e-16_ohm_m2": 264, "lowest_plasma_frequency_eV": 0.23, "highest_plasma_frequency_eV": 0.89, "resistivity_times_mean_free_path_along_best_axis_1e-16_ohm_m2": 189, "resistivity_times_mean_free_path_along_worst_axis_1e-16_ohm_m2": null}, "structure": {"cell": {"a": 5.821, "b": 15.123, "c": 5.813}, "sites": [["Cs", "4k", 0.25, 0.25, 0.2446], ["Zn", "2a", 0, 0, 0], ["Zn", "2b", 0, 0.5, 0], ["Zn", "2c", 0.5, 0, 0.5], ["Ge", "2d", 0, 0, 0.5], ["As", "8l", 0.2425, 0.0992, 0.7419]], "relaxed_in": "r²SCAN+rVV10", "starting_structure": "a calculated one, made by putting other elements into a structure from the Materials Project or the Crystallography Open Database and relaxing it with the learned potential PET-OMat"}, "ground_state": {"method": "r²SCAN+rVV10", "program": "dft", "energy_above_hull_meV_per_atom": 0, "magnetic_order": "none"}, "notes_on_the_results": {"notes": ["The plasma frequency is 0.89 eV along c, 0.89 along a and 0.23 along b, with a root mean square of 0.74. On their own k-mesh, these sums have 0.083 states per eV and atom at the Fermi level.", "The resistivity times λ is 189 × 10⁻¹⁶ Ω m² along c, 190 along a and 1200 along b, with a harmonic mean of 264. A product of over 999 isn't given as a value, since it is only rough, and the k-mesh's noise can make it far too low.", "In this method it has few carriers, whose number rests on a slight overlap of the bands, so these figures are only rough.", "The remaining notes are on the crystal's structure and ground state.", "The ground state's bands, in r²SCAN+rVV10, touch or overlap only slightly, and that functional can close a real gap."]}, "run_times": {"this_property": ["r²SCAN+rVV10 single point with band energies, 13 runs (10 atoms, 200 k-points): from 10 s (bands at 60 k-points) to 4.6 min (bands at 2,508 k-points) on 16 vCPUs, summing to 17 min.", "BoltzTraP2, band interpolation and Boltzmann transport, 5 runs (10 atoms, 4 bands): from 4 s (60 irreducible k-points) to 48 s (2,508 irreducible k-points) on 4 vCPUs (AMD EPYC), summing to 69 s.", "BoltzTraP2, band interpolation and Boltzmann transport (10 atoms, 4 bands, 6,786 irreducible k-points): 2.2 min on 32 vCPUs (Intel Xeon).", "Together these used 5.8 vCPU-hours."]}}